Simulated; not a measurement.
{"formula": "FeNiIr2", "space_group": "I4/mmm", "property": "plasma frequency and Fermi velocity", "method": {"name": "r²SCAN", "program": "The DFT code and BoltzTraP2 26.3.1", "known_error": "In our tests on 28 metals, its plasma frequencies missed the measured ones by 13% in the median and were mostly too high, most of all in the magnets Fe and FeSn, at 1.7 and 2.6 times the measured."}, "notes": ["BoltzTraP2 interpolated the bands from 6130 irreducible k-points. The sums over the Fermi surface are at 300 K, without spin–orbit coupling, averaged over magnetic domains. The plasma frequency is Drude's, unscreened. All electrons are taken to have one mean free path λ, which isn't calculated. Correlations that make electrons heavier are left out.", "These are the figures of the magnetic order that is given, and can change much with that order.", "The remaining notes are on the crystal's structure and ground state.", "r²SCAN puts the magnetic metals Cr, Fe and Co too low in energy beside many of their compounds, so one that has been made can seem unstable, most of all where that element is among its competing phases.", "r²SCAN can give a metal moments that are too large, or that the real one lacks, and can choose the wrong order."], "caution": "The crystal's structure or ground state is in some doubt; see the notes after the results.", "values": {"plasma_frequency_eV": 4.21, "rms_fermi_velocity_1e5_m_per_s": 4.04, "resistivity_times_mean_free_path_1e-16_ohm_m2": 12.5, "lowest_plasma_frequency_eV": 3.5, "highest_plasma_frequency_eV": 4.52, "resistivity_times_mean_free_path_along_best_axis_1e-16_ohm_m2": 11.2, "resistivity_times_mean_free_path_along_worst_axis_1e-16_ohm_m2": 16.0}, "structure": {"cell": {"a": 3.832, "c": 7.005}, "sites": [["Fe", "2a", 0, 0, 0], ["Ni", "2b", 0, 0, 0.5], ["Ir", "4d", 0, 0.5, 0.25]], "relaxed_in": "r²SCAN", "starting_structure": "a calculated one from the Alexandria database"}, "ground_state": {"method": "r²SCAN", "program": "dft", "energy_above_hull_meV_per_atom": 32, "magnetic_order": "antiferromagnetic"}, "notes_on_the_results": {"notes": ["The plasma frequency is 4.52 eV in the ab plane and 3.50 along c, with a root mean square of 4.21. On their own k-mesh, these sums have 0.53 states per eV and atom at the Fermi level.", "The resistivity times λ is 11.2 × 10⁻¹⁶ Ω m² in the ab plane and 16.0 along c, with a harmonic mean of 12.5.", "The remaining notes are on the crystal's structure and ground state.", "A non-collinear magnetic order, of which none was calculated, is likely to be lower."]}, "run_times": {"this_property": ["r²SCAN single point with band energies, 22 runs (8 atoms, 810 k-points, spin-polarised): from 13 s (bands at 613 k-points) to 47 s (bands at 320 k-points) on 16 vCPUs, summing to 10 min.", "BoltzTraP2, band interpolation and Boltzmann transport, 4 runs (8 atoms, 16 bands): from 9 s (150 irreducible k-points) to 30 s (2,197 irreducible k-points) on 4 vCPUs (AMD EPYC), summing to 59 s.", "BoltzTraP2, band interpolation and Boltzmann transport (8 atoms, 16 bands, 6,130 irreducible k-points): 2.4 min on 32 vCPUs (AMD EPYC).", "Together these used 4.0 vCPU-hours."]}}